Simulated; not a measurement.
{"formula": "Sr2Pd3ZnSb4", "space_group": "P-4m2", "property": "Bader charges", "method": {"name": "r²SCAN, with Bader's analysis of the density", "program": "our DFT code", "known_error": "In our tests on over 100 crystals, our DFT code's and VASP's mean charges of an element differed by 0.01 e in the median, and by about 0.3 e at most, in perchlorates, where our DFT code's match a calculation with all the electrons."}, "notes": ["Sites are numbered by element in the order of the structure's list, and are given only where an element's atoms differ by 0.05 e or more.", "A Bader charge is not an oxidation state: in a salt it's usually smaller, and in an alloy it also counts how the atoms share the space.", "Our own script averages the atoms' charges, and gives any maximum of the density on a bond between two like atoms of a non-metal or metalloid to those atoms.", "Electrons between the atoms, as in an electride, count as an atom's unless the density has a maximum there.", "The values leave out spin–orbit coupling."], "structure": {"cell": {"a": 4.612, "c": 11.13}, "sites": [["Sr", "2g", 0, 0.5, 0.2479], ["Pd", "1a", 0, 0, 0], ["Pd", "2g", 0, 0.5, 0.6279], ["Zn", "1b", 0.5, 0.5, 0], ["Sb", "1c", 0.5, 0.5, 0.5], ["Sb", "1d", 0, 0, 0.5], ["Sb", "2g", 0, 0.5, 0.866]], "relaxed_in": "r²SCAN", "starting_structure": "a calculated one from the Alexandria database"}, "values": {"mean_charges_e": {"Sr": 1.44, "Pd": -0.7, "Zn": 0.25, "Sb": -0.25}, "charges_of_unlike_sites_e": {"Pd1": -0.6, "Pd2": -0.76, "Sb1": -0.01, "Sb2": 0.02, "Sb3": -0.52}, "mean_basin_volumes_Å3": {"Sr": 19.8, "Pd": 23.0, "Zn": 17.1, "Sb": 27.8}}, "ground_state": {"method": "r²SCAN", "program": "our DFT code", "energy_above_hull_meV_per_atom": 22, "magnetic_order": "none"}, "run_times": {"this_property": ["Our DFT code, r²SCAN single point with Bader charges (10 atoms, 384 k-points): 45 s on 4 vCPUs (AMD EPYC)."]}}